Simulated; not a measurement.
{"formula": "TlCoNpS3", "space_group": "Cmcm", "property": "magnetic ground state among collinear orders", "method": {"name": "r²SCAN", "program": "dft", "known_error": "On compounds of Ce, Yb and the actinides in our tests, it told rightly whether a magnet has a net moment or is an antiferromagnet in 29 of 41, and gave moments to 30 of 43 that have no magnetic order."}, "notes": ["The moments are spins alone, and a site's is that within a sphere whose radius is about 0.4 of its atom's shortest bond.", "A label such as S1 counts that element's sites, in the structure's order.", "The values with spin–orbit coupling rest on a further run, with no atom moved and the spins started along c. All the others leave it out. A small change in an actinide's spin doesn't show that the coupling matters little.", "A partly filled 5f shell has several states in r²SCAN, and a calculation can end in one that is up to 0.1 eV per atom above the lowest, with another gap and another ranking of the magnetic orders.", "The moments on neptunium are the spins alone, without the orbital moment, which opposes the spin and is usually as large or larger. The real moments on neptunium, and their order, may be quite different, or they may vanish.", "r²SCAN puts the filled 5f levels of neptunium too high and the empty ones too low, so the real gap may be much wider than r²SCAN's.", "r²SCAN puts the magnetic metals Cr, Fe and Co too low in energy beside many of their compounds, so this crystal's energy above the hull may be too high."], "caution": "Some of these results are doubtful; see the notes after them.", "values": {"magnetic_order": "antiferromagnetic", "kind_of_order_is_decided_in_this_method": true, "net_moment_μB_per_formula_unit": 0.0, "site_moments_μB": {"Co": [1.95, -1.95], "Np": [3.06, -3.06], "S1": [0.07, -0.07], "S2": [0.07, -0.07]}, "with_spin_orbit": {"sizes_of_spin_moments_μB": {"Co": 1.92, "Np": 2.89}}, "without_it_on_the_same_k_points": {"sizes_of_spin_moments_μB": {"Co": 1.95, "Np": 3.06}}, "list_of_orders": [{"order": "the ground state's order (spins opposed in all of the Co–Np pairs at 3.31 Å, none of the Np–Np pairs at 5.17 Å and none of the Co–Np pairs at 6.91 Å)", "energy_meV_per_magnetic_atom": -14.7}, {"order": "Co opposed to Np (spins opposed in all of the Co–Np pairs at 3.31 Å, none of the Np–Np pairs at 5.17 Å and all of the Co–Np pairs at 6.91 Å)", "energy_meV_per_magnetic_atom": -12.8}, {"order": "spins opposed in half of the Co–Np pairs at 3.31 Å, none of the Np–Np pairs at 5.17 Å and all of the Co–Np pairs at 6.91 Å", "energy_meV_per_magnetic_atom": -10.0}, {"order": "spins opposed in half of the Co–Np pairs at 3.31 Å, all of the Np–Np pairs at 5.17 Å and half of the Co–Np pairs at 6.91 Å", "energy_meV_per_magnetic_atom": -7.8}, {"order": "parallel spins", "energy_meV_per_magnetic_atom": 0}]}, "structure": {"cell": {"a": 3.941, "b": 14.064, "c": 10.386}, "sites": [["Tl", "4c", 0, 0.2646, 0.25], ["Co", "4c", 0, 0.5447, 0.25], ["Np", "4a", 0, 0, 0], ["S", "4c", 0, 0.9458, 0.25], ["S", "8f", 0, 0.3745, 0.5614]], "relaxed_in": "r²SCAN", "starting_structure": "a calculated one from the Alexandria database"}, "ground_state": {"method": "r²SCAN", "program": "dft", "energy_above_hull_meV_per_atom": 19}, "notes_on_the_results": {"notes": ["By their coarse meshes of k-points, the list's energies can be several meV off.", "Spins are opposed in all of the Co–Np pairs at 3.32 Å and in none of the Co–Co pairs at 3.94 Å. The spins form alternating (012) layers, 2.4 Å apart. The pairs that S bridges at over 140° are Np–S–Np at 5.19 Å (147°), all parallel.", "This is the lowest state found from 20 collinear starts. The list's distances and energies, per Co or Np atom, are from rougher runs with fewer k-points, on the structure relaxed from parallel spins. With the two compared states relaxed and with the full k-points, this state lies 16.1 meV per Co or Np atom below parallel spins. The list leaves out further states, from −9.2 up."]}}